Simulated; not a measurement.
{"formula": "Zr2Ti5Co2Ni", "space_group": "P4/mbm", "property": "plasma frequency and Fermi velocity", "method": {"name": "r²SCAN", "program": "The DFT code and BoltzTraP2 26.3.1", "known_error": "In our tests on 28 metals, its plasma frequencies missed the measured ones by 13% in the median and were mostly too high, most of all in the magnets Fe and FeSn, at 1.7 and 2.6 times the measured."}, "notes": ["BoltzTraP2 interpolated the bands from 465 irreducible k-points. The sums over the Fermi surface are at 300 K, without spin–orbit coupling. The plasma frequency is Drude's, unscreened. All electrons are taken to have one mean free path λ, which isn't calculated. Correlations that make electrons heavier are left out.", "These are the figures of the magnetic order that is given, and can change much with that order.", "The remaining notes are on the crystal's structure and ground state.", "r²SCAN puts the magnetic metals Cr, Fe and Co too low in energy beside many of their compounds, so one that has been made can seem unstable, most of all where that element is among its competing phases."], "caution": "The crystal's structure or ground state is in some doubt; see the notes after the results.", "structure": {"cell": {"a": 10.338, "c": 3.018}, "sites": [["Zr", "4g", 0.1777, 0.6777, 0], ["Ti", "2c", 0, 0.5, 0.5], ["Ti", "8j", 0.0563, 0.1995, 0.5], ["Co", "4g", 0.3696, 0.8696, 0], ["Ni", "2a", 0, 0, 0]], "relaxed_in": "r²SCAN", "starting_structure": "a calculated one from the Alexandria database"}, "values": {"plasma_frequency_eV": 2.38, "rms_fermi_velocity_1e5_m_per_s": 1.88, "resistivity_times_mean_free_path_1e-16_ohm_m2": 18.3, "lowest_plasma_frequency_eV": 1.95, "highest_plasma_frequency_eV": 3.06, "resistivity_times_mean_free_path_along_best_axis_1e-16_ohm_m2": 11.9, "resistivity_times_mean_free_path_along_worst_axis_1e-16_ohm_m2": 25.1, "spin_polarisation_of_current_percent": -1}, "ground_state": {"method": "r²SCAN", "program": "dft", "energy_above_hull_meV_per_atom": 55, "magnetic_order": "ferrimagnetic", "kind_of_order_is_decided_in_this_method": false}, "notes_on_the_results": {"notes": ["The plasma frequency is 1.95 eV in the ab plane and 3.06 along c, with a root mean square of 2.38.", "The resistivity times λ is 25.1 × 10⁻¹⁶ Ω m² in the ab plane and 11.9 along c, with a harmonic mean of 18.3.", "The mean plasma frequency is 1.67 eV for the majority spin and 1.69 eV for the minority spin, which add in squares. In these sums the two spins have 0.50 and 0.49 states per eV and atom, with root-mean-square velocities of 1.86 and 1.90 × 10⁵ m/s. With one relaxation time, the current's spin polarisation is 1%, in favour of the minority spin.", "The remaining notes are on the crystal's structure and ground state.", "The magnetic order is undecided, since the lowest states are too close to rank with confidence. DFT often gives a metal weak moments that the real one lacks, so this one's may not be real."]}, "run_times": {"this_property": ["r²SCAN single point with band energies, 8 runs (20 atoms, 288 k-points, spin-polarised): from 70 s (bands at 42 k-points) to 2.9 min (bands at 320 k-points) on 16 vCPUs, summing to 17 min.", "BoltzTraP2, band interpolation and Boltzmann transport, 4 runs (20 atoms, 36 bands): from 7 s (42 irreducible k-points) to 12 s (465 irreducible k-points) on 4 vCPUs (AMD EPYC), summing to 34 s.", "Together these used 4.5 vCPU-hours."]}}